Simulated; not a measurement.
{"formula": "Ba2PO3N", "space_group": "Pnma", "property": "lattice thermal conductivity", "of": {"temperature_K": 600}, "method": {"name": "the phonons' Boltzmann equation with three-phonon, four-phonon and isotope scattering, and wave-like tunnelling between branches, on forces from r²SCAN", "program": "The DFT code, phono3py 4.13 and FourPhonon 1.3, with our own scripts for the force constants", "known_error": "In our tests near 300 K, some in PBEsol, crystals that were too anharmonic for this method or had imaginary modes came out at 0.3 to 4 times the measured value."}, "notes": ["The crystal is taken as perfectly ordered, and any mixing of its elements on one kind of site, as in a solid solution, would usually lower the conductivity, and greatly if their masses differ widely.", "An element's sites are numbered in the order in which the structure lists them.", "Wavevectors q are in the reciprocal axes of the conventional cell.", "The remaining notes are on the crystal's structure and ground state.", "The gap in r²SCAN is typically 20 to 30% too narrow, by our tests."], "caution": "Some of these results are doubtful; see the notes after them.", "structure": {"cell": {"a": 7.567, "b": 5.771, "c": 10.287}, "sites": [["Ba", "4c", -0.0025, 0.25, 0.1956], ["Ba", "4c", 0.3413, 0.25, 0.9147], ["P", "4c", 0.2704, 0.25, 0.5778], ["O", "4c", 0.4785, 0.25, 0.5825], ["O", "8d", 0.2107, 0.0323, 0.6601], ["N", "4c", 0.1835, 0.25, 0.438]], "relaxed_in": "r²SCAN", "starting_structure": "a calculated one from the Open Quantum Materials Database"}, "values": {"conductivity_W_per_m_K": null}, "ground_state": {"method": "r²SCAN", "program": "dft", "energy_above_hull_meV_per_atom": 0, "magnetic_order": "none"}, "notes_on_the_results": {"notes": ["The conductivity isn't settled, since the calculation gives its phonons a mean width of 9.8% of their frequencies, which is too wide for the method, whose limit is 8%. That width may be the method's error, since the crystal has stiff bonds, with phonons up to 1102 cm⁻¹, and where such bonds swing, as in a molecular ion, this method can overstate four-phonon scattering. Without four-phonon scattering, whose calculated rates are unsure once they are so high, the mean width would be 4.8%. The fitted force constants give no imaginary phonon.", "The solution itself came to 0.82 W/(m K), as a mean over directions. That and the figures below may be far off, and count as no values. In our tests, crystals that were too anharmonic mostly came out at 0.4 to 0.9 times their measured conductivities, but CuI at 4 times. The force constants were fitted to the forces in 50 randomly displaced supercells, with Born charges found by perturbation theory with r²SCAN.", "By direction, the solution came to 0.84 W/(m K) along a, 0.86 along b and 0.76 along c.", "The heat capacity is 2.33 MJ/(m³ K). In displacements as large as classical thermal motion's, the cubic forces are 21% of the harmonic ones. The strongest bonds set that figure, which says little of a loosely held atom. Over all the modes, most of which carry little heat, the phonons' widths are on average 9.8% of their frequencies, and would be 4.8% without four-phonon scattering. Four-phonon collisions make 31% of the scattering of those that carry the heat.", "Half of the heat is carried by phonons below 45 cm⁻¹, and nine tenths below 421, in a spectrum that reaches 1102 and whose widest gap runs from 583 to 878. Half is carried by free paths of over 4.7 nm, in modes that hold 0.57% of the heat capacity. Half is carried by phonons that are faster than 2.3 km/s, and half by those that live longer than 2.0 ps. These medians follow whichever modes still carry the heat, so more scattering can raise them.", "By frequency, in steps of 100 cm⁻¹ from zero, the shares of the heat are 71, 10, 7, 0, 3, 2, 0, 0, 0 and 2%, with 5% above 1000. By branch, counted from the lowest at each wavevector, the first 6 carry 16, 30, 14, 2, 1 and 1%, and the other 78 together 36%.", "These are the 8 modes with the largest shares of the heat on this mesh of 175 wavevectors, each with its number of equivalent wavevectors, its frequency, speed and lifetime, and their joint share: branch 2 at q = (0, 0, 1/5), ×2, 18 cm⁻¹, 2.8 km/s, 22 ps, 5.2%; branch 3 at q = (0, 0, 1/5), ×2, 31 cm⁻¹, 4.6 km/s, 7.8 ps, 5.2%; branch 2 at q = (1/5, 0, 0), ×2, 25 cm⁻¹, 2.7 km/s, 12 ps, 4.0%; branch 3 at q = (1/5, 0, 0), ×2, 45 cm⁻¹, 4.7 km/s, 3.3 ps, 3.5%; branch 2 at q = (0, 1/7, 1/5), ×4, 30 cm⁻¹, 2.7 km/s, 6.7 ps, 3.5%; branch 2 at q = (0, 1/7, 0), ×2, 24 cm⁻¹, 2.8 km/s, 8.2 ps, 2.9%; branch 1 at q = (1/5, 0, 0), ×2, 25 cm⁻¹, 2.7 km/s, 8.1 ps, 2.9%; branch 2 at q = (1/5, 0, 1/5), ×4, 30 cm⁻¹, 2.5 km/s, 5.3 ps, 2.5%. The modes nearest Γ also stand for the longer waves that the mesh misses, so their shares, and those of the lowest frequencies, depend on the mesh. The four-phonon rates are sampled at random, so the lifetime and share of a mode that is scattered mostly that way can be far off.", "It would be 47% higher without four-phonon scattering, the same with one isotope of each element, and the same by relaxation times. Tunnelling between modes gives 44% of it, or 0.36 W/(m K), which is left out of the shares of the heat above. Our own correction for the longest sound waves, which phono3py's mesh samples poorly, gives 10% of the conductivity. In grains of 100 nm, whose walls scatter every phonon, it is 0.77 W/(m K), or 94% as much. That includes 0.36 W/(m K) of tunnelling, which was calculated again with the walls' scattering added to the modes' widths. Of the heat in those grains, tunnelling aside, half is carried below 47 cm⁻¹ and nine tenths below 543, and the lowest three branches carry 56%. With tunnelling, the conductivity within such a grain is 0.79 W/(m K) along a, 0.83 along b and 0.69 along c. Tunnelling isn't calculated again for the mean values without four-phonon scattering and with one isotope of each element, but is held at 0.36 W/(m K).", "By the fitted force constants, the lowest optical mode at Γ is 56 cm⁻¹, moving the atoms mostly along b, with 70% of its kinetic energy on Ba (38% on Ba2 and 32% on Ba1) and 26% on O (17% on O1); and the lowest mode of the waves that double the cell, at q = (0, 0, 1/2), is 36 cm⁻¹, moving the atoms mostly along b, with 75% of its kinetic energy on Ba (39% on Ba1 and 36% on Ba2) and 17% on O (10% on O2). Under 40 cm⁻¹ the fit can be off by tens of cm⁻¹, and can hide a weak instability. A mode can be low because its atoms are heavy, so these shares needn't show which atom is held most loosely.", "At 600 K its phonons are strongly damped. Heat then also shifts their frequencies, which is left out, and can change the value by a third or more. The widths and the four-phonon share may be too high, and the conductivity too low, since the crystal has stiff bonds, with phonons up to 1102 cm⁻¹, and where such bonds swing, as in a molecular ion, this method can overstate four-phonon scattering.", "A separate calculation of its harmonic spectrum, by frozen waves, found no imaginary mode at its own wavevectors."]}, "run_times": {"this_property": ["Drawing of randomly displaced supercells: 2 s on 4 vCPUs (AMD EPYC).", "r²SCAN single point, 50 runs: from 9 s (84 atoms, 3 k-points) to 42 s (140 atoms, 6 k-points) on 16 vCPUs (AMD EPYC), summing to 16 min.", "r²SCAN single point, 4 runs (84 atoms, 2 k-points): 20 to 22 s each on 4 vCPUs (AMD EPYC), summing to 85 s.", "r²SCAN DFPT permittivity and Born charges with their ground state (28 atoms, 24 k-points, further k-points of its own for the field's response): 24 s on 16 vCPUs (AMD EPYC).", "phono3py and FourPhonon, phonon Boltzmann transport with three-phonon scattering and randomly sampled four-phonon processes, after a fit of force constants to given forces (28 atoms, 175 three-phonon q-points): 5.9 min on 16 vCPUs (AMD EPYC).", "Together these used 5.9 vCPU-hours."]}}